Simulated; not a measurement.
{"formula": "BiFeO", "space_group": "P2/c", "property": "Bader charges", "method": {"name": "r²SCAN+rVV10, with Bader's analysis of the density", "program": "our DFT code", "known_error": "In our tests on over 100 crystals, our DFT code's and VASP's mean charges of an element differed by 0.01 e in the median, and by about 0.3 e at most, in perchlorates, where our DFT code's match a calculation with all the electrons."}, "notes": ["A Bader charge is not an oxidation state: in a salt it's usually smaller, and in an alloy it also counts how the atoms share the space.", "Our own script averages the atoms' charges, and gives any maximum of the density on a bond between two like atoms of a non-metal or metalloid to those atoms.", "Electrons between the atoms, as in an electride, count as an atom's unless the density has a maximum there.", "The values leave out spin–orbit coupling.", "The remaining notes are on the crystal's structure and ground state.", "Without a U, r²SCAN+rVV10 can turn an insulating oxide or halide with moments into a metal.", "r²SCAN+rVV10 can give a metal moments that are too large, or that the real one lacks, and can choose the wrong order.", "r²SCAN puts the magnetic metals Cr, Fe and Co too low in energy beside many of their compounds, so this crystal's energy above the hull may be too high."], "caution": "The crystal's structure or ground state is in some doubt; see the notes after the results.", "structure": {"cell": {"a": 11.121, "b": 3.226, "c": 6.117, "beta": 99.03}, "sites": [["Bi", "4g", 0.1458, 0.1041, 0.0432], ["Fe", "4g", 0.3892, 0.251, 0.5654], ["O", "4g", 0.4108, 0.2515, 0.8803]], "relaxed_in": "r²SCAN+rVV10", "starting_structure": "a calculated one from the Alexandria database"}, "values": {"mean_charges_e": {"Bi": -0.04, "Fe": 1.33, "O": -1.29}, "mean_basin_volumes_Å3": {"Bi": 30.6, "Fe": 11.0, "O": 12.6}}, "ground_state": {"method": "r²SCAN+rVV10", "program": "our DFT code", "energy_above_hull_meV_per_atom": 225, "magnetic_order": "antiferromagnetic", "kind_of_order_is_decided_in_this_method": false}, "notes_on_the_results": {"notes": ["The remaining notes are on the crystal's structure and ground state.", "The crystal's relaxation began in space group R-3m with 6 atoms in the primitive cell, and didn't keep that symmetry.", "The magnetic order is undecided, since the orders that were compared may have ended in different structures or states.", "Against the structure on which the magnetic orders were first compared, the lowest one's relaxation strains the crystal by up to 5.2% and shifts atoms by up to 0.71 Å."]}, "run_times": {"this_property": ["Our DFT code, r²SCAN+rVV10 single point with Bader charges (24 atoms, 256 k-points, spin-polarised): 8.1 min on 16 vCPUs (Intel Xeon)."]}}